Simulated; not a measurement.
{"material": "amorphous SiO₂/largely crystalline HfO₂ with an oxide layer of 50% Ta and 50% Y, at 3.6×10¹⁴ cations/cm²", "family": "thinner and thicker dipole layers between amorphous silica and largely crystalline hafnia", "design": {"dopant": "Y", "codopant": "Ta", "share": 50, "cations": 4}, "added_cations_1e14_per_cm2": {"Ta": 1.81, "Y": 1.81}, "method": "Learned potentials made this structure. NEP89 quenched the two films, and PET-MAD relaxed them, and then, with every mass set to 25 u, melted the middle of the stack at 5000 K, held it at 3200 K for 4.5 ps, cooled it to 1400 K in 9 ps and then to 100 K, and relaxed it. r²SCAN at 500 eV (PAW, Γ point, dipole correction) then relaxed it for up to 12 steps, towards 0.12 eV/Å. Atoms tagged 0 stayed where the potentials put them, and those tagged 2 moved as one body. The undoped stacks' and crystalline oxides' values were calculated beforehand in the DFT code, with the same PAW files. A threshold shift is the vacuum step of a blank, which is the same stack with a layer of HfO₂, less this stack's. The blank's layer has as many cations as this one. What HSE06 adds to the blank is taken from a blank with eight. No cell was tested for whether bonds still join the silica to the hafnia.", "check_against_measurements": "At this dose the method failed its check. With La, Al and Y, mean shifts from the blank were 0.165 V off, where predicting no shift gives 0.166, though the three came out in the measured order. From the stack with no layer, which wasn't the check's zero, they were 0.05 V off. The measured values were interpolated or scaled from other doses, and the other elements and quantities are unchecked at this one. Measured with Ta alone, in other stacks: about +0.1 V from a cap of unknown dose (Sato et al., VLSI Symposium 2008). Measured with Y alone, in other stacks: −0.14 V for 0.1 nm of its oxide, and −0.22 V for 0.7 nm (Zheng et al., IEEE Transactions on Electron Devices, 2022).", "limits": "There is no silicon channel, gate metal or fixed charge, and the layer was put at the interface by hand. The potentials have no explicit long-range electrostatics. PET-MAD's energies favour large dipoles more than r²SCAN's do, so it probably exaggerates differences between layers. The slab's free faces can set its gap. The melt's height is fixed by an assumed volume for each oxide, which the added thickness mostly repeats.", "note": "This is one small glass. Its step scatters from glass to glass by 0.6 to 1.2 V, depending on the layer, so only the mean of many is a prediction. A state's shares are as the DFT code divides it among the atoms, and another division would give other shares.", "zero_of_the_shifts": "The blank only adds HfO₂ to HfO₂, which should shift nothing, yet its vacuum step lies 0.21 ± 0.05 V from that of the stack with no layer, for an unknown cause. So the zero of these shifts is unsure by about that much, and those from the blank were mostly more negative than the measured ones. This layer's mean shift is negative from the blank and positive from the stack with no layer, so the calculation doesn't show which way it moves a threshold.", "threshold_shift_of_all_cells_V": {"mean": -0.13, "standard_error": 0.082, "cells": 127, "mean_from_the_stack_with_no_layer": 0.084}, "r2SCAN": {"vacuum_step_hafnia_less_silica_eV": -1.333, "slab_gap_eV": 4.168, "highest_filled_state_shares": {"O": 0.95, "Si": 0.02, "Hf": 0.03, "Ta": 0.0, "Y": 0.0}, "lowest_empty_state_shares": {"O": 0.35, "Si": 0.02, "Hf": 0.02, "Ta": 0.56, "Y": 0.05}, "threshold_shift_V": -0.266, "largest_force_left_eV_per_angstrom": 0.029, "dopants": {"Ta": {"effective_coordination_number": 4.04, "oxygen_bond_angstrom": 1.892, "share_of_its_oxygens_on_Si": 0.44, "share_of_its_oxygens_on_Hf": 0.33}, "Y": {"effective_coordination_number": 4.86, "oxygen_bond_angstrom": 2.241, "share_of_its_oxygens_on_Si": 0.33, "share_of_its_oxygens_on_Hf": 0.56}}, "Si_O_Si_bridges": 44, "oxygens_on_one_Si": 8, "O_O_bonds": 0}, "structure_from_the_learned_potentials": {"cell_angstrom": [10.5, 10.5, 28.0], "elements": "O O Si O O Si O Si Si O O O Si O O O O O O O O O O Si O O O O O Si Si O Si Si O O O O Si O O O O Si Si O Si Si Si O O Si Si O Si O O O Si O O O Si O Si O O Si O O O Si O O Hf O O O Hf O Hf O O O O O O Hf O O Hf O O O O O Hf O Hf O Hf O Hf O Hf Hf O Hf Hf Hf O Hf O O Hf O O Hf O Hf O Hf O O O O O O O O Hf Hf O Hf O O O O Hf O Hf O O O O Ta Y Y O Ta O O O O O O", "tags": "101110010000011110111100011001100101111000100010100000101101001000011010121221211211122112111121122211222212222121212122112212211112111222211212111111111111", "positions_angstrom": [[6.688, 7.379, 11.323], [4.267, 9.809, 8.736], [2.252, 1.44, 11.627], [0.424, 5.876, 17.556], [2.873, 1.164, 10.129], [1.011, 0.326, 6.688], [6.202, 9.382, 6.815], [7.602, 0.385, 12.057], [4.406, 6.244, 7.157], [1.91, 1.123, 5.587], [3.037, 5.492, 7.548], [6.726, 3.792, 5.128], [10.164, 8.204, 6.576], [1.175, 6.512, 9.832], [8.872, 1.031, 12.83], [2.904, 2.582, 12.63], [8.808, 3.344, 11.376], [7.624, 4.59, 7.546], [2.413, 9.137, 10.35], [1.695, 1.671, 15.05], [0.706, 1.863, 11.348], [3.818, 3.543, 15.096], [8.337, 10.475, 7.806], [10.288, 6.881, 9.117], [7.386, 8.302, 8.854], [1.999, 4.029, 9.327], [8.036, 9.573, 11.176], [5.408, 3.419, 7.409], [9.9, 5.67, 8.111], [3.036, 9.114, 11.857], [5.686, 7.769, 12.573], [10.489, 1.35, 7.394], [3.357, 1.663, 6.114], [1.698, 5.133, 10.475], [8.288, 2.269, 6.474], [0.554, 4.521, 11.416], [2.921, 5.493, 11.459], [2.302, 5.74, 14.064], [7.818, 8.13, 10.424], [9.252, 4.658, 5.624], [2.946, 2.609, 7.395], [0.332, 9.541, 5.963], [4.647, 8.922, 11.954], [2.288, 4.052, 7.723], [7.985, 3.82, 6.155], [8.599, 2.178, 9.11], [7.729, 2.725, 10.34], [4.647, 9.438, 7.195], [2.812, 10.269, 9.26], [0.233, 6.815, 5.941], [1.908, 10.267, 7.913], [6.268, 4.406, 8.399], [8.918, 1.454, 7.712], [4.84, 5.424, 5.791], [1.579, 6.075, 15.581], [10.433, 8.205, 8.19], [2.383, 7.867, 12.638], [6.615, 3.81, 9.852], [7.622, 9.087, 7.469], [9.178, 7.219, 10.278], [4.16, 0.255, 6.341], [5.475, 5.844, 8.366], [10.344, 3.152, 11.853], [4.175, 7.852, 6.947], [10.364, 5.351, 6.579], [8.543, 8.26, 6.416], [1.026, 4.237, 6.722], [3.082, 6.405, 12.795], [4.678, 6.534, 12.972], [4.233, 2.712, 5.197], [6.947, 1.504, 11.036], [5.255, 3.833, 5.813], [8.463, 5.98, 17.138], [6.753, 0.64, 22.812], [9.702, 0.488, 17.357], [6.756, 4.14, 22.822], [1.502, 0.638, 22.813], [0.371, 0.6, 19.195], [2.798, 9.381, 22.444], [8.2, 7.62, 18.963], [7.042, 5.851, 18.626], [9.523, 2.388, 21.053], [5.624, 0.598, 19.111], [3.168, 2.243, 17.26], [8.191, 3.933, 18.611], [9.195, 7.64, 22.865], [6.801, 5.887, 20.86], [4.368, 3.979, 17.139], [5.682, 4.127, 19.201], [6.798, 9.39, 20.855], [1.855, 5.866, 18.861], [3.266, 9.343, 17.218], [2.996, 7.564, 19.014], [8.42, 9.204, 16.959], [6.802, 2.396, 20.858], [2.995, 4.253, 18.617], [9.759, 4.257, 17.341], [1.55, 5.884, 20.86], [2.8, 2.384, 22.446], [6.754, 7.641, 22.814], [7.114, 9.281, 18.703], [8.931, 3.66, 15.649], [8.05, 9.387, 22.439], [4.27, 9.383, 21.053], [0.136, 0.638, 21.339], [8.05, 2.386, 22.443], [8.581, 0.946, 15.598], [8.05, 5.887, 22.446], [2.799, 5.882, 22.448], [0.135, 7.637, 21.34], [3.943, 7.634, 22.871], [6.876, 2.413, 18.797], [3.948, 4.132, 22.872], [2.864, 6.282, 16.647], [5.384, 7.634, 21.343], [0.414, 7.732, 19.186], [4.272, 5.884, 21.06], [4.338, 0.594, 17.438], [1.502, 7.634, 22.816], [0.139, 4.137, 21.343], [2.88, 0.601, 19.029], [1.812, 9.39, 18.753], [9.195, 0.634, 22.864], [9.522, 9.388, 21.047], [5.47, 5.83, 17.233], [3.943, 0.629, 22.866], [1.552, 2.394, 20.859], [5.023, 0.534, 15.486], [0.484, 4.074, 19.242], [5.8, 9.132, 17.154], [4.368, 7.621, 17.551], [5.389, 4.136, 21.347], [2.614, 0.074, 12.477], [1.703, 2.328, 18.723], [8.126, 0.719, 18.592], [4.275, 2.387, 21.059], [1.548, 9.385, 20.857], [9.198, 4.135, 22.866], [5.384, 0.634, 21.341], [5.668, 7.607, 19.176], [9.776, 7.611, 17.384], [1.506, 4.137, 22.821], [1.124, 4.449, 15.726], [9.523, 5.887, 21.056], [0.456, 9.436, 17.23], [1.999, 3.248, 14.43], [6.861, 9.745, 15.217], [5.001, 1.832, 13.847], [10.424, 3.152, 13.487], [8.637, 2.373, 14.347], [5.738, 2.5, 17.163], [0.451, 7.205, 15.556], [6.466, 8.142, 13.91], [6.919, 2.838, 13.961], [0.133, 2.317, 17.346], [6.45, 0.22, 13.183]]}, "structure_after_r2SCAN": {"cell_angstrom": [10.5, 10.5, 28.0], "elements": "O O Si O O Si O Si Si O O O Si O O O O O O O O O O Si O O O O O Si Si O Si Si O O O O Si O O O O Si Si O Si Si Si O O Si Si O Si O O O Si O O O Si O Si O O Si O O O Si O O Hf O O O Hf O Hf O O O O O O Hf O O Hf O O O O O Hf O Hf O Hf O Hf O Hf Hf O Hf Hf Hf O Hf O O Hf O O Hf O Hf O Hf O O O O O O O O Hf Hf O Hf O O O O Hf O Hf O O O O Ta Y Y O Ta O O O O O O", "tags": "101110010000011110111100011001100101111000100010100000101101001000011010121221211211122112111121122211222212222121212122112212211112111222211212111111111111", "positions_angstrom": [[6.584, 7.235, 11.214], [4.267, 9.809, 8.736], [2.12, 1.228, 11.613], [0.28, 5.458, 17.524], [2.838, 1.029, 10.164], [1.011, 0.326, 6.688], [6.202, 9.382, 6.815], [7.53, 0.232, 11.989], [4.406, 6.244, 7.157], [1.91, 1.123, 5.587], [3.037, 5.492, 7.548], [6.726, 3.792, 5.128], [10.164, 8.204, 6.576], [1.14, 6.447, 9.868], [8.829, 0.847, 12.732], [2.798, 2.319, 12.639], [8.693, 3.197, 11.446], [7.624, 4.59, 7.546], [2.38, 8.967, 10.253], [1.546, 1.288, 14.995], [0.609, 1.722, 11.266], [3.734, 3.176, 15.078], [8.337, 10.475, 7.806], [10.288, 6.881, 9.117], [7.386, 8.302, 8.854], [1.928, 3.963, 9.293], [7.991, 9.417, 11.167], [5.408, 3.419, 7.409], [9.9, 5.67, 8.111], [2.904, 8.892, 11.798], [5.582, 7.566, 12.482], [10.489, 1.35, 7.394], [3.357, 1.663, 6.114], [1.585, 5.015, 10.462], [8.288, 2.269, 6.474], [0.41, 4.384, 11.35], [2.833, 5.243, 11.445], [2.242, 5.489, 14.029], [7.764, 8.007, 10.401], [9.252, 4.658, 5.624], [2.946, 2.609, 7.395], [0.332, 9.541, 5.963], [4.518, 8.732, 11.936], [2.288, 4.052, 7.723], [7.985, 3.82, 6.155], [8.599, 2.178, 9.11], [7.664, 2.631, 10.333], [4.647, 9.438, 7.195], [2.794, 10.176, 9.254], [0.233, 6.815, 5.941], [1.908, 10.267, 7.913], [6.268, 4.406, 8.399], [8.918, 1.454, 7.712], [4.84, 5.424, 5.791], [1.472, 5.724, 15.513], [10.433, 8.205, 8.19], [2.262, 7.617, 12.546], [6.584, 3.753, 9.841], [7.622, 9.087, 7.469], [9.143, 7.138, 10.259], [4.16, 0.255, 6.341], [5.475, 5.844, 8.366], [10.258, 3.0, 11.83], [4.175, 7.852, 6.947], [10.364, 5.351, 6.579], [8.543, 8.26, 6.416], [1.026, 4.237, 6.722], [2.989, 6.174, 12.758], [4.585, 6.328, 12.898], [4.233, 2.712, 5.197], [6.895, 1.354, 10.95], [5.255, 3.833, 5.813], [8.331, 5.536, 17.081], [6.675, 0.164, 22.722], [9.617, 0.055, 17.262], [6.678, 3.664, 22.732], [1.424, 0.162, 22.723], [0.285, 0.139, 19.098], [2.719, 8.905, 22.354], [8.105, 7.193, 18.878], [6.93, 5.413, 18.541], [9.445, 1.912, 20.963], [5.54, 0.132, 19.034], [3.092, 1.8, 17.197], [8.083, 3.48, 18.552], [9.116, 7.164, 22.775], [6.723, 5.411, 20.771], [4.32, 3.511, 17.124], [5.565, 3.647, 19.093], [6.72, 8.914, 20.765], [1.766, 5.448, 18.77], [3.153, 8.896, 17.125], [2.929, 7.13, 18.964], [8.309, 8.8, 16.864], [6.724, 1.92, 20.769], [2.89, 3.826, 18.527], [9.661, 3.83, 17.322], [1.472, 5.408, 20.771], [2.722, 1.908, 22.356], [6.676, 7.165, 22.724], [7.016, 8.848, 18.612], [8.908, 3.339, 15.582], [7.971, 8.911, 22.349], [4.192, 8.907, 20.963], [0.058, 0.162, 21.249], [7.972, 1.91, 22.353], [8.507, 0.603, 15.511], [7.972, 5.411, 22.356], [2.72, 5.406, 22.358], [0.057, 7.161, 21.25], [3.865, 7.158, 22.781], [6.8, 1.939, 18.718], [3.87, 3.656, 22.783], [2.706, 5.951, 16.614], [5.306, 7.158, 21.253], [0.332, 7.293, 19.099], [4.194, 5.408, 20.97], [4.244, 0.131, 17.358], [1.424, 7.158, 22.726], [0.061, 3.661, 21.253], [2.794, 0.143, 18.939], [1.714, 8.94, 18.662], [9.116, 0.158, 22.774], [9.443, 8.912, 20.957], [5.35, 5.39, 17.156], [3.864, 0.153, 22.776], [1.474, 1.918, 20.769], [4.885, 0.138, 15.382], [0.404, 3.613, 19.159], [5.688, 8.728, 17.064], [4.266, 7.194, 17.472], [5.311, 3.66, 21.257], [2.392, -0.181, 12.418], [1.618, 1.881, 18.637], [8.046, 0.279, 18.502], [4.197, 1.911, 20.969], [1.47, 8.909, 20.767], [9.12, 3.659, 22.776], [5.306, 0.158, 21.251], [5.589, 7.158, 19.078], [9.656, 7.182, 17.305], [1.427, 3.661, 22.731], [1.066, 4.097, 15.69], [9.444, 5.411, 20.967], [0.352, 8.995, 17.138], [1.896, 2.874, 14.424], [6.766, 9.432, 15.141], [4.923, 1.56, 13.832], [10.39, 2.913, 13.454], [8.561, 2.068, 14.298], [5.675, 2.01, 17.077], [0.281, 6.784, 15.494], [6.405, 7.88, 13.805], [6.838, 2.557, 13.971], [0.041, 1.883, 17.272], [6.394, 0.009, 13.112]]}, "run_times": ["melt and quench of 2 cells with the learned potential PET-MAD, 64 runs (156 atoms): 2,221 to 5,518 s each on 4 vCPUs (AMD EPYC, Intel Xeon).", "r²SCAN relaxation, 127 runs (156 atoms): 96 to 543 s each on 16 vCPUs (AMD EPYC, Intel Xeon).", "HSE06 single point, 4 runs (156 atoms): 345 to 803 s each on 16 vCPUs (AMD EPYC, Intel Xeon)."]}